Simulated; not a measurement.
{"formula": "LiRaH3", "space_group": "Pm-3m", "property": "orbital make-up of the electronic states", "method": {"name": "r²SCAN, with Löwdin's projections of the states", "program": "our DFT code", "known_error": "In our tests on 61 crystals, our DFT code and VASP agreed within 0.05 eV on a centre and 1 point on a share nine times in ten, but another choice of orbitals often changes a share by 10 to 60% of itself, and typically moves a centre by 0.1 eV, or by 0.3 for an early metal's d and 0.7 for a metal's p."}, "notes": ["Our DFT code projects the states on free atoms' orbitals, made orthogonal by Löwdin's method, and our own script averages over energy, so counts and shares are approximate.", "A shell's centre is the mean energy of the middle 80% of its filled states, over all its element's atoms, and its marks are the means around their 10% and 90% points. Its count includes its share of the bonds, so a formally empty shell has one too.", "Energies are from the valence-band top, and states are counted down to −12 eV. A shell may have gaps between its marks, so its centre is a mean and needn't be a level. Weight in a distant band can pull a mark far out, and the centre too.", "The shares of the highest filled and the lowest empty state are means over any states that are degenerate with them. Those within 0.3 eV can differ, since a flatter band nearby can outweigh that state.", "The rest of the states lies in shells that aren't named, such as most elements' outer s, or in no orbital, as between the atoms. Most metals' empty p shells aren't projected on, so their neighbours' counts and shares take in part of that weight.", "The empty d shell of Ra is projected on for the shares, and not for the counts.", "The d shell of Ra is wide enough to take in part of the neighbours' states, so its weight in the filled states can be too high.", "The values leave out spin–orbit coupling.", "The remaining notes are on the crystal's structure and ground state.", "Nearly all the compounds of Ra from which the hull is built are copies of like elements' compounds, so a missing competing phase is likelier than usual.", "The gap in r²SCAN is typically 20 to 30% too narrow, by our tests."], "values": {"filled_shells": {"H 1s": {"electrons_per_atom": 1.6, "centre_eV": -1.54, "lower_mark_eV": -3.1, "upper_mark_eV": -0.7}}, "shares_within_0.3_eV_of_the_valence_band_top_percent": {"H 1s": 89, "Ra 6d": 8, "the rest": 3}, "shares_within_0.3_eV_of_the_conduction_band_bottom_percent": {"Ra 6d": 79, "H 1s": 2, "the rest": 18}, "shares_of_the_highest_filled_state_percent": {"H 1s": 97, "the rest": 3}, "shares_of_the_lowest_empty_state_percent": {"Ra 6d": 80, "the rest": 20}}, "structure": {"cell": {"a": 4.114}, "sites": [["Li", "1a", 0, 0, 0], ["Ra", "1b", 0.5, 0.5, 0.5], ["H", "3d", 0.5, 0, 0]], "relaxed_in": "r²SCAN", "starting_structure": "a calculated one, made by putting other elements into a structure from the Materials Project or the Crystallography Open Database, with its cell estimated from like compounds, by learned potentials and a fit to DFT's volumes"}, "ground_state": {"method": "r²SCAN", "program": "our DFT code", "energy_above_hull_meV_per_atom": 0, "magnetic_order": "none"}, "run_times": {"this_property": ["Our DFT code, r²SCAN single point with density of states, 2 runs (5 atoms, 6×6×6 k-mesh, 14×14×14 k-mesh for the density of states): 6 s each on 4 vCPUs (Intel Xeon).", "Of these, the runs added for the analysis of the shells (methods run: r²SCAN) used 24 vCPU-seconds.", "Of these, the runs added for the analysis of the band edges (methods run: r²SCAN) used 24 vCPU-seconds.", "A calculation may also rest on runs that weren't added for it."]}}